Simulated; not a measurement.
{"material": "amorphous SiO₂/largely crystalline HfO₂ with an oxide layer of 75% Ta and 25% Zr", "family": "dipole layers between amorphous silica and largely crystalline hafnia", "design": {"dopant": "Zr", "codopant": "Ta", "share": 75}, "added_cations_1e14_per_cm2": {"Ta": 5.44, "Zr": 1.81}, "method": "Learned potentials made this structure. NEP89 quenched the two films, and PET-MAD relaxed them, and then, with every mass set to 25 u, melted the middle of the stack at 5000 K, held it at 3200 K for 4.5 ps, cooled it to 1400 K in 9 ps and then to 100 K, and relaxed it. r²SCAN at 500 eV (PAW, Γ point, dipole correction) then relaxed it for up to 12 steps, towards 0.12 eV/Å. Atoms tagged 0 stayed where the potentials put them, and those tagged 2 moved as one body. The undoped stacks' and crystalline oxides' values were calculated beforehand in the DFT code, with the same PAW files. A threshold shift is the vacuum step of a blank, which is the same stack with a layer of HfO₂, less this stack's.", "check_against_measurements": "This method missed its check: for six elements, differences between mean shifts were 0.32 V off, where 0.25 was allowed and predicting no change gives 0.44. That supports a large change's direction, and not its size. The other quantities are unchecked. No measured shift was compared for Zr.", "limits": "There is no silicon channel, gate metal or fixed charge, and the layer was put at the interface by hand. The potentials have no explicit long-range electrostatics. PET-MAD's energies favour large dipoles more than r²SCAN's do, so it probably exaggerates differences between layers. The slab's free faces can set its gap. The melt's height is fixed by an assumed volume for each oxide, which the added thickness mostly repeats.", "note": "This is one small glass. Its step scatters from glass to glass by 0.6 to 1.2 V, depending on the layer, so only the mean of many is a prediction. A state's shares are as the DFT code divides it among the atoms, and another division would give other shares.", "zero_of_the_shifts": "The blank only adds HfO₂ to HfO₂, which should shift nothing, yet its vacuum step lies 0.26 ± 0.05 V from that of the stack with no layer, for an unknown cause. So the zero of these shifts is unsure by about that much, and those from the blank were mostly more negative than the measured ones. This layer's mean shift is negative from the blank and positive from the stack with no layer, so the calculation doesn't show which way it moves a threshold.", "threshold_shift_of_all_cells_V": {"mean": -0.092, "standard_error": 0.071, "cells": 126, "mean_from_the_stack_with_no_layer": 0.18}, "r2SCAN": {"vacuum_step_hafnia_less_silica_eV": -1.601, "slab_gap_eV": 4.135, "highest_filled_state_shares": {"O": 0.96, "Si": 0.01, "Hf": 0.02, "Zr": 0.0, "Ta": 0.0}, "lowest_empty_state_shares": {"O": 0.37, "Si": 0.0, "Hf": 0.08, "Zr": 0.02, "Ta": 0.52}, "threshold_shift_V": 0.184, "largest_force_left_eV_per_angstrom": 0.078, "dopants": {"Ta": {"effective_coordination_number": 5.09, "oxygen_bond_angstrom": 1.94, "share_of_its_oxygens_on_Si": 0.32, "share_of_its_oxygens_on_Hf": 0.39}, "Zr": {"effective_coordination_number": 5.17, "oxygen_bond_angstrom": 2.078, "share_of_its_oxygens_on_Si": 0.27, "share_of_its_oxygens_on_Hf": 0.27}}, "Si_O_Si_bridges": 42, "oxygens_on_one_Si": 12, "O_O_bonds": 0}, "structure_from_the_learned_potentials": {"cell_angstrom": [10.5, 10.5, 30.0], "elements": "O O O O O O Si O O O O O Si Si O O Si O O Si O O Si Si O O O Si O Si Si O O O O O Si O O O Si O O Si Si Si O Si Si Si Si Si O O Si Si O O O O O Si O O Si O O O O O O O Hf O Hf Hf O Hf Hf Hf O Hf O O O O O O O Hf Hf O Hf Hf O O O O Hf O O O Hf O O O O Hf O O O O O Hf O O O Hf Hf Hf O Hf O O O Hf Hf O O O O O O O O O O Hf Hf O O O Hf O O O O O O Zr Ta Zr O O O O O Ta O Ta O Ta O O O O O O Ta O Ta", "tags": "110111010000111101000011111101010110011010100010111110011111100110000001211121212222122121212111212211212112111221112111122221221122122221211122111111111111111111111111111", "positions_angstrom": [[7.706, 4.432, 11.105], [0.066, 3.256, 15.261], [5.738, 10.232, 6.532], [5.326, 8.085, 13.57], [1.609, 5.785, 12.313], [6.882, 2.068, 11.567], [6.43, 6.566, 7.76], [2.407, 8.171, 12.421], [1.25, 0.537, 7.645], [0.655, 1.933, 5.525], [3.642, 8.702, 6.97], [6.142, 5.999, 9.282], [4.006, 4.344, 11.159], [5.148, 6.838, 10.267], [10.035, 1.37, 9.349], [6.318, 10.153, 12.311], [0.728, 7.141, 8.161], [2.267, 1.85, 9.663], [9.621, 7.134, 5.614], [8.644, 1.46, 8.499], [10.139, 5.967, 7.919], [3.02, 0.403, 5.852], [1.234, 5.483, 10.772], [9.323, 2.587, 14.46], [7.931, 8.244, 13.004], [9.196, 3.199, 12.97], [0.946, 10.278, 12.787], [1.646, 7.049, 13.276], [0.461, 9.756, 5.419], [6.432, 8.569, 12.467], [0.999, 1.764, 8.682], [4.524, 5.884, 11.392], [2.16, 6.698, 7.509], [3.576, 10.378, 13.128], [5.242, 3.67, 10.248], [4.944, 6.432, 7.046], [1.363, 0.512, 6.029], [7.603, 2.566, 9.175], [0.134, 9.511, 15.289], [7.773, 0.113, 8.273], [3.413, 0.697, 9.872], [8.379, 9.39, 6.103], [2.543, 4.55, 10.357], [7.14, 9.61, 7.16], [4.124, 10.233, 6.91], [3.674, 7.267, 7.681], [3.915, 3.605, 12.575], [10.28, 2.947, 6.51], [2.388, 9.758, 12.24], [0.448, 0.218, 14.268], [1.504, 2.604, 15.686], [6.822, 3.23, 10.443], [8.707, 5.606, 13.273], [0.056, 8.493, 7.566], [9.87, 8.713, 6.113], [5.706, 1.111, 12.049], [1.583, 2.242, 17.239], [1.596, 1.211, 14.831], [1.012, 6.804, 9.788], [2.64, 6.684, 14.519], [2.616, 10.011, 10.646], [9.252, 5.818, 6.562], [8.962, 2.128, 7.048], [6.03, 7.957, 11.028], [9.017, 4.514, 12.053], [9.746, 4.379, 5.918], [3.961, 7.389, 9.276], [6.796, 8.162, 7.823], [7.65, 5.815, 6.968], [4.055, 0.388, 8.403], [0.745, 3.134, 7.825], [4.591, 1.123, 10.877], [5.16, 6.712, 23.05], [8.636, 4.331, 20.514], [5.012, 0.426, 19.241], [8.672, 5.819, 19.034], [5.159, 2.828, 24.524], [6.929, 8.469, 20.482], [3.409, 4.124, 24.154], [1.621, 0.979, 18.727], [1.66, 2.829, 24.526], [6.911, 9.376, 24.151], [10.41, 0.346, 22.765], [6.91, 2.875, 22.569], [5.649, 3.727, 16.356], [5.162, 8.081, 24.522], [5.159, 0.021, 24.576], [6.911, 10.099, 19.075], [3.408, 2.874, 22.569], [1.677, 5.936, 19.077], [3.41, 9.375, 24.151], [8.698, 9.598, 20.702], [6.907, 4.125, 24.154], [10.454, 3.305, 20.436], [7.281, 2.162, 18.53], [6.726, 4.66, 18.86], [3.41, 0.347, 22.762], [5.075, 9.54, 20.717], [8.658, 6.711, 23.052], [10.413, 8.125, 22.565], [1.557, 9.557, 20.979], [8.522, 1.755, 20.893], [10.41, 9.372, 24.153], [1.653, 1.853, 20.731], [3.411, 5.597, 22.764], [1.615, 7.03, 20.778], [3.589, 7.431, 19.0], [1.659, 6.711, 23.049], [8.72, 9.528, 17.308], [0.003, 4.85, 18.918], [1.695, 7.387, 17.405], [8.66, 8.08, 24.522], [8.659, 0.022, 24.581], [6.903, 3.193, 20.443], [5.13, 4.329, 20.682], [10.088, 7.415, 18.786], [10.411, 2.872, 22.572], [8.746, 0.538, 19.217], [10.403, 8.526, 20.51], [3.378, 3.275, 20.424], [0.052, 9.96, 18.907], [5.161, 1.462, 23.051], [3.411, 8.124, 22.567], [1.659, 5.27, 24.577], [5.159, 5.271, 24.578], [5.122, 5.884, 19.246], [1.66, 1.461, 23.053], [8.661, 2.83, 24.526], [5.106, 5.296, 14.398], [5.365, 1.74, 20.832], [8.656, 5.271, 24.58], [6.908, 5.597, 22.764], [10.223, 1.974, 18.956], [6.913, 8.126, 22.566], [1.659, 8.079, 24.52], [6.912, 0.349, 22.763], [1.661, 0.02, 24.579], [3.226, 8.606, 20.631], [10.409, 4.125, 24.155], [6.342, 9.998, 15.417], [5.306, 6.978, 20.912], [8.574, 7.024, 20.87], [8.662, 1.462, 23.054], [10.407, 5.597, 22.766], [9.545, 1.013, 14.192], [3.161, 9.96, 19.046], [2.659, 3.626, 15.228], [5.037, 9.513, 17.625], [6.901, 7.321, 18.734], [4.451, 3.329, 14.547], [4.48, 6.934, 14.838], [6.884, 8.741, 16.924], [3.587, 1.922, 18.951], [9.756, 7.277, 16.07], [4.66, 7.05, 16.722], [10.265, 4.757, 11.019], [3.641, 9.002, 15.468], [8.836, 7.164, 14.299], [8.416, 4.991, 17.139], [0.031, 8.688, 17.039], [1.75, 9.872, 17.145], [3.259, 8.669, 17.362], [3.39, 4.852, 18.872], [4.209, 1.434, 15.794], [7.287, 7.372, 15.48], [8.057, 2.717, 15.487], [5.364, 1.611, 13.577], [1.691, 4.386, 20.652], [4.669, 0.048, 14.758], [0.134, 7.448, 13.651], [7.303, 3.511, 17.044]]}, "structure_after_r2SCAN": {"cell_angstrom": [10.5, 10.5, 30.0], "elements": "O O O O O O Si O O O O O Si Si O O Si O O Si O O Si Si O O O Si O Si Si O O O O O Si O O O Si O O Si Si Si O Si Si Si Si Si O O Si Si O O O O O Si O O Si O O O O O O O Hf O Hf Hf O Hf Hf Hf O Hf O O O O O O O Hf Hf O Hf Hf O O O O Hf O O O Hf O O O O Hf O O O O O Hf O O O Hf Hf Hf O Hf O O O Hf Hf O O O O O O O O O O Hf Hf O O O Hf O O O O O O Zr Ta Zr O O O O O Ta O Ta O Ta O O O O O O Ta O Ta", "tags": "110111010000111101000011111101010110011010100010111110011111100110000001211121212222122121212111212211212112111221112111122221221122122221211122111111111111111111111111111", "positions_angstrom": [[7.663, 4.493, 10.958], [-0.076, 3.225, 15.065], [5.738, 10.232, 6.532], [5.326, 8.091, 13.449], [1.604, 5.714, 12.222], [6.831, 2.154, 11.532], [6.43, 6.566, 7.76], [2.451, 8.116, 12.33], [1.25, 0.537, 7.645], [0.655, 1.933, 5.525], [3.642, 8.702, 6.97], [6.142, 5.999, 9.282], [3.975, 4.348, 11.035], [5.146, 6.841, 10.249], [10.033, 1.376, 9.35], [6.3, 10.2, 12.238], [0.728, 7.141, 8.161], [2.255, 1.854, 9.672], [9.621, 7.134, 5.614], [8.644, 1.46, 8.499], [10.139, 5.967, 7.919], [3.02, 0.403, 5.852], [1.224, 5.478, 10.672], [9.202, 2.574, 14.222], [7.944, 8.301, 12.86], [9.149, 3.214, 12.749], [0.867, 10.177, 12.608], [1.635, 7.001, 13.151], [0.461, 9.756, 5.419], [6.432, 8.617, 12.375], [0.999, 1.764, 8.682], [4.52, 5.867, 11.356], [2.16, 6.698, 7.509], [3.494, 10.392, 13.014], [5.204, 3.678, 10.123], [4.944, 6.432, 7.046], [1.363, 0.512, 6.029], [7.582, 2.556, 9.135], [-0.065, 9.499, 15.07], [7.773, 0.113, 8.273], [3.393, 0.693, 9.844], [8.379, 9.39, 6.103], [2.538, 4.583, 10.209], [7.14, 9.61, 7.16], [4.124, 10.233, 6.91], [3.674, 7.267, 7.681], [3.841, 3.565, 12.422], [10.28, 2.947, 6.51], [2.346, 9.702, 12.126], [0.306, 0.189, 14.038], [1.37, 2.581, 15.452], [6.782, 3.264, 10.355], [8.692, 5.638, 13.1], [0.056, 8.493, 7.566], [9.87, 8.713, 6.113], [5.684, 1.155, 11.984], [1.465, 2.221, 17.002], [1.449, 1.189, 14.6], [1.005, 6.855, 9.78], [2.571, 6.625, 14.431], [2.605, 9.964, 10.545], [9.252, 5.818, 6.562], [8.962, 2.128, 7.048], [6.022, 7.997, 10.946], [8.988, 4.553, 11.879], [9.746, 4.379, 5.918], [3.961, 7.389, 9.276], [6.796, 8.162, 7.823], [7.65, 5.815, 6.968], [4.055, 0.388, 8.403], [0.745, 3.134, 7.825], [4.564, 1.143, 10.834], [5.054, 6.715, 22.798], [8.536, 4.329, 20.276], [4.902, 0.41, 19.009], [8.577, 5.809, 18.789], [5.053, 2.831, 24.272], [6.823, 8.467, 20.242], [3.303, 4.127, 23.902], [1.517, 0.977, 18.492], [1.554, 2.832, 24.274], [6.805, 9.378, 23.899], [10.304, 0.349, 22.513], [6.803, 2.878, 22.317], [5.53, 3.747, 16.184], [5.056, 8.084, 24.269], [5.053, 0.024, 24.324], [6.804, 10.098, 18.839], [3.302, 2.877, 22.317], [1.592, 5.907, 18.835], [3.304, 9.378, 23.899], [8.598, 9.592, 20.456], [6.801, 4.128, 23.901], [10.352, 3.3, 20.191], [7.208, 2.16, 18.278], [6.642, 4.652, 18.619], [3.304, 0.35, 22.51], [4.963, 9.534, 20.476], [8.552, 6.714, 22.799], [10.307, 8.128, 22.313], [1.451, 9.547, 20.767], [8.418, 1.751, 20.649], [10.304, 9.375, 23.9], [1.547, 1.854, 20.488], [3.305, 5.6, 22.512], [1.51, 7.025, 20.519], [3.506, 7.419, 18.773], [1.553, 6.714, 22.797], [8.64, 9.511, 17.124], [-0.096, 4.846, 18.683], [1.601, 7.388, 17.22], [8.554, 8.083, 24.27], [8.553, 0.024, 24.328], [6.809, 3.188, 20.194], [5.034, 4.329, 20.43], [9.958, 7.419, 18.544], [10.304, 2.875, 22.319], [8.652, 0.516, 18.978], [10.301, 8.517, 20.269], [3.292, 3.27, 20.171], [-0.016, 9.951, 18.688], [5.055, 1.464, 22.799], [3.305, 8.127, 22.315], [1.553, 5.273, 24.324], [5.053, 5.274, 24.326], [5.035, 5.879, 18.988], [1.554, 1.464, 22.801], [8.555, 2.833, 24.274], [5.043, 5.287, 14.213], [5.255, 1.745, 20.584], [8.55, 5.274, 24.328], [6.802, 5.6, 22.512], [10.118, 1.962, 18.722], [6.807, 8.128, 22.314], [1.553, 8.082, 24.268], [6.806, 0.352, 22.511], [1.554, 0.023, 24.327], [3.112, 8.602, 20.39], [10.303, 4.128, 23.903], [6.277, 10.033, 15.258], [5.217, 6.97, 20.662], [8.469, 7.022, 20.627], [8.556, 1.465, 22.802], [10.301, 5.6, 22.514], [9.418, 1.004, 13.92], [3.034, 9.949, 18.807], [2.523, 3.613, 15.013], [4.927, 9.517, 17.407], [6.799, 7.32, 18.497], [4.341, 3.342, 14.396], [4.421, 6.924, 14.662], [6.802, 8.747, 16.721], [3.477, 1.904, 18.715], [9.77, 7.208, 15.877], [4.626, 7.03, 16.539], [10.248, 4.769, 10.865], [3.564, 8.959, 15.266], [8.846, 7.191, 14.126], [8.326, 4.986, 16.896], [-0.048, 8.675, 16.832], [1.65, 9.853, 16.875], [3.166, 8.661, 17.154], [3.301, 4.839, 18.618], [4.074, 1.432, 15.672], [7.294, 7.395, 15.319], [7.906, 2.727, 15.205], [5.297, 1.63, 13.503], [1.6, 4.378, 20.403], [4.578, 0.062, 14.638], [0.131, 7.454, 13.451], [7.209, 3.51, 16.803]]}, "run_times": ["melt and quench of 2 cells with the learned potential PET-MAD, 64 runs (171 atoms): 2,105 to 7,622 s each on 4 vCPUs (AMD EPYC, Intel Xeon).", "r²SCAN relaxation, 127 runs (171 atoms): 131 to 678 s each on 16 vCPUs (AMD EPYC, Intel Xeon).", "HSE06 single point, 4 runs (171 atoms): 549 to 724 s each on 16 vCPUs (AMD EPYC)."]}